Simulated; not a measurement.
{"reaction": "Ru(Me-amd)3 + H2O → Ru(OH)(Me-amd)2 + HMe-amd", "what": "Exchange of Me-amd in tris(N,N'-dimethylacetamidinato)ruthenium with H2O, in the gas", "ligands": {"Me-amd": "N,N'-dimethylacetamidinato", "OH": "hydroxo"}, "about": "Each species is calculated as one uncharged molecule in vacuum, in its lowest form found, whatever its form in a real solid, liquid or vapour. Molecules are chosen to fill series, and some have never been made.", "series": ["Exchange of Me-amd in M(Me-amd)3 with H2O, in the gas", "Exchange of X in RuX3 with H2O, in the gas"], "method": {"program": "The DFT code, in Gaussian basis sets, with all electrons and scalar relativity (X2C).", "structures": "Shapes, conformers and spins were searched with the learned potential OrbMol-v2. The lowest few of each spin were then relaxed in PBE0-D3(BJ), which also gave the harmonic vibrations. That used x2c-TZVPPall on C and H, and the energies' basis on other atoms.", "energies": "Single points on those structures, each with a search for lower electronic states, in x2c-TZVPPall (quadruple zeta from K on) with added diffuse functions, and with no counterpoise correction. Open shells are unrestricted, and so is a singlet where that lowers it. Each species has the spin that is lowest in ωB97M-V, which is the main method. ωB97M(2) is a double hybrid. Its second-order term can fail badly for a partly filled d shell, above all in the first row.", "thermal_terms": "An ideal gas at 1 bar, of rigid rotors with PBE0-D3(BJ)'s unscaled harmonic vibrations. The entropy of modes under about 100 cm⁻¹ is damped by Grimme's formula. Only one conformer counts, so entropies and free energies of floppy molecules are rough. All the methods share these terms, and the spin–orbit shift.", "charges_and_bond_orders": "Intrinsic charges and spin populations come from the DFT code's own form of intrinsic atomic orbitals, and bond orders are Wiberg–Mayer indices in similar orbitals.", "spin_orbit_coupling": "Its shift is that of self-consistent two-component PBE0, in a triple-zeta basis with spin–orbit core potentials on heavy atoms. A light degenerate radical has its first-order lowering instead, and a free F, Cl or Br atom has its hydride's shift plus that lowering (an atom's from the DFT code's built-in PBE atom)."}, "check_against_measurements": "This reaction counts as unchecked, as the check had too few cases like it. On 30 measured exchange enthalpies (nearly all the mean, per ligand, of replacing all of a centre's halides, methyls or hydrides with HF or water), ωB97M-V is off by a mean of 5 kJ/mol (11%), and passes the marks that were set beforehand.", "check_of_the_search": "Of 139 random reactions that were searched again, with 2.5 times the effort and other random starts, 0 of 263 species and 2 of 32 saddles came out over 4 kJ/mol lower. The largest fall in a barrier was 41 kJ/mol (13%). The reaction enthalpies moved by a mean of 0.1 kJ/mol (0.04%). That leaves out 1 whose repeat hadn't ended.", "products_less_reactants": {"enthalpy_at_298_K_kJ_per_mol": {"ωB97M-V": 98.3, "PBE0-D3(BJ)": 102.9, "r²SCAN-D4": 94.6, "ωB97M(2)": 110.3}, "agreement": "The 4 values agree on its sign. They span 16 kJ/mol, or 16% of ωB97M-V's.", "its_parts_kJ_per_mol": {"ωB97M-V electronic energy": 94.9, "spin–orbit shift": 0.0, "PBE0-D3(BJ) zero-point energy": 7.7, "heating to 298 K": -4.3}, "PBE0-D3(BJ)_entropy_at_298_K_J_per_mol_K": 64, "ωB97M-V_Gibbs_energy_at_1_bar_kJ_per_mol": {"298 K": 79, "500 K": 63, "700 K": 47}, "D3(BJ)_dispersion's_part_of_PBE0's_value_kJ_per_mol": 24.3}, "barrier": {"path": "One step, in the reactant's spin, in which one molecule of the co-reactant binds to the centre, and passes a hydrogen to the leaving ligand's donor atom. No other mechanism was searched, and one may be faster. Any complex of the two reactants isn't calculated here. Where a Lewis acid meets a base such as NH3 or H2O, the barrier from their complex can be higher by 100 kJ/mol or more.", "search": "It's the lowest found in 32 tries with the learned potential OrbMol-v2, refined in PBE0-D3(BJ). Only the potential's own saddle, which lies close by, was followed downhill to both sides.", "check_against_measurements": "This kind of step is unchecked, as the check had no such case. A check on 9 measured activation energies (of β-hydride elimination from alkyls of B, Al and Ga, and of the decay of SiH4, Si2H6 and GeH4) missed its marks, as only 5 gave a saddle in PBE0. With ωB97M-V added for such saddles, 9 of the same cases give one, and ωB97M-V is off by a mean of 10 kJ/mol (6.3%), and most on Si2H6, whose saddle lies under its products. Its changes between like molecules are 83% off, and too few are clear for a verdict.", "notes": ["In enthalpy the saddle lies below the separate products, so parting those takes more than this barrier."], "from_the_separate_reactants_to_the_saddle_without_tunnelling": {"enthalpy_at_298_K_kJ_per_mol": {"ωB97M-V": 19.2, "PBE0-D3(BJ)": 23.2, "r²SCAN-D4": 15.2, "ωB97M(2)": 25.9}, "agreement": "The 4 values agree on its sign. They span 11 kJ/mol, or 56% of ωB97M-V's.", "its_parts_kJ_per_mol": {"ωB97M-V electronic energy": 15.6, "spin–orbit shift": 0.0, "PBE0-D3(BJ) zero-point energy": 9.3, "heating to 298 K": -5.6}, "PBE0-D3(BJ)_entropy_at_298_K_J_per_mol_K": -147, "ωB97M-V_Gibbs_energy_at_1_bar_kJ_per_mol": {"298 K": 63, "500 K": 92, "700 K": 120}, "D3(BJ)_dispersion's_part_of_PBE0's_value_kJ_per_mol": -13.5}, "saddle_in_PBE0-D3(BJ)": {"imaginary_wavenumber_cm⁻¹": 161, "breaking": [{"bond": "O–H", "length_Å": 0.993, "order": 0.69}, {"bond": "Ru–N", "length_Å": 2.654, "order": 0.13}], "forming": [{"bond": "N–H", "length_Å": 1.731, "order": 0.15}, {"bond": "Ru–O", "length_Å": 2.63, "order": 0.12}], "moving_hydrogen's_intrinsic_charge_e": 0.36, "centre's_intrinsic_charge_e": 1.03, "atoms_Å": "Ru 0.000 0.000 0.000; C -1.278 1.133 -3.612; N -0.484 0.964 -2.425; C 0.801 0.717 -2.539; C 1.517 0.819 -3.853; N 1.412 0.344 -1.422; C 2.841 0.305 -1.288; H -2.315 1.319 -3.327; H -0.959 1.987 -4.226; H -1.278 0.249 -4.265; H 1.365 1.805 -4.296; H 1.108 0.089 -4.556; H 2.585 0.642 -3.759; H 3.308 1.291 -1.410; H 3.317 -0.381 -1.999; H 3.083 -0.053 -0.288; C -2.117 -0.690 2.434; N -1.615 -0.741 1.097; C -1.882 -1.705 0.225; C -2.961 -2.727 0.392; N -1.040 -1.617 -0.783; C -1.139 -2.294 -2.037; H -3.108 -1.148 2.529; H -1.454 -1.195 3.151; H -2.197 0.350 2.755; H -3.094 -3.317 -0.513; H -2.720 -3.407 1.212; H -3.912 -2.249 0.633; H -0.146 -2.364 -2.483; H -1.774 -1.753 -2.749; H -1.529 -3.313 -1.940; C 1.273 -2.125 1.919; N 1.211 -0.825 1.332; C 1.582 0.319 1.915; C 2.483 0.411 3.100; N 1.006 1.294 1.260; C 1.242 2.696 1.381; H 2.133 -2.218 2.590; H 1.374 -2.878 1.136; H 0.370 -2.369 2.494; H 3.376 -0.199 2.952; H 2.794 1.438 3.278; H 1.978 0.047 3.998; H 1.866 3.061 0.556; H 1.729 2.966 2.323; H 0.289 3.224 1.322; O -1.750 1.947 -0.247; H -1.356 1.701 -1.124; H -2.447 1.307 -0.088"}}, "rates": {"method": "Transition-state theory for this one path, with no tunnelling or recrossing, for a free precursor molecule in 100 Pa of the co-reactant. It's capped where the step or its reverse would outrun the collisions of hard spheres 5 Å across. Where the two bind by over about 90 kJ/mol, most of the precursor can be held as their complex, and reacts more slowly than this. It's the forward rate alone, in the high-pressure limit, so a small molecule at a reactor's pressure can be far slower, and a surface far faster. The rates aren't checked against measurements, and an error of 10 kJ/mol changes one 8-fold at 300 °C. The methods share their entropies, whose error can be tenfold too, and isn't in the spread.", "200 °C": {"log10_of_the_rate_per_s": {"ωB97M-V": -0.6, "PBE0-D3(BJ)": -1.1, "r²SCAN-D4": -0.1, "ωB97M(2)": -1.9}, "spread_across_methods_in_powers_of_ten": 1.7, "in_ωB97M-V": {"set_by": "the products' parting", "ΔH_kJ_per_mol": 97, "log10_of_the_prefactor_of_exp(−ΔH/RT)_per_s": 10.1}}, "300 °C": {"log10_of_the_rate_per_s": {"ωB97M-V": 0.8, "PBE0-D3(BJ)": 0.4, "r²SCAN-D4": 1.2, "ωB97M(2)": 0.2}, "spread_across_methods_in_powers_of_ten": 1.0, "in_ωB97M-V": {"set_by": "the saddle", "ΔH_kJ_per_mol": 19, "log10_of_the_prefactor_of_exp(−ΔH/RT)_per_s": 2.5}}, "400 °C": {"log10_of_the_rate_per_s": {"ωB97M-V": 1.2, "PBE0-D3(BJ)": 0.8, "r²SCAN-D4": 1.5, "ωB97M(2)": 0.6}, "spread_across_methods_in_powers_of_ten": 0.8, "in_ωB97M-V": {"set_by": "the saddle", "ΔH_kJ_per_mol": 20, "log10_of_the_prefactor_of_exp(−ΔH/RT)_per_s": 2.7}}}, "species": [{"species": "Ru(Me-amd)3", "name": "tris(N,N'-dimethylacetamidinato)ruthenium", "formula": "C12H27N6Ru", "spin": "doublet", "⟨S²⟩_in_ωB97M-V": 0.753, "spins_tried": ["doublet", "quartet", "sextet"], "starts_relaxed": {"by the learned potential": 46, "by DFT, until clearly higher": 4}, "in_PBE0-D3(BJ)": {"bonds_to_the_centre": [{"ligand": "Me-amd", "count": 3, "binds": "by 2 of its 2 possible donor atoms", "distances_Å": {"Ru–N": [2.065, 2.069]}, "sum_of_those_bonds'_orders": 0.97, "ligand's_intrinsic_charge_e": -0.34}], "angles_degrees": {"N–Ru–N": [63, 87, 88, 89, 105, 106, 164, 165]}, "centre's_charge_e": {"intrinsic": 1.01, "Bader": 1.4}, "centre's_intrinsic_spin_population": 0.86, "dipole_moment_D": 0.06, "highest_filled_level_eV": -4.66, "orbital_gap_eV": 3.62, "zero_point_energy_kJ_per_mol": 1033.8, "entropy_at_298_K_J_per_mol_K": 721, "strongest_harmonic_infrared_bands_[cm⁻¹,km/mol]": [[1249, 223], [1582, 362], [1614, 313], [2984, 358], [3000, 284]], "atoms_Å": "Ru 0.000 0.000 0.000; C -1.849 1.348 -2.334; N -0.627 1.070 -1.650; C 0.575 1.116 -2.203; C 0.876 1.751 -3.523; N 1.430 0.493 -1.412; C 2.854 0.549 -1.467; H -2.585 1.738 -1.629; H -1.724 2.090 -3.130; H -2.286 0.447 -2.787; H 0.511 2.779 -3.548; H 0.379 1.205 -4.329; H 1.943 1.760 -3.731; H 3.231 0.980 -2.400; H 3.276 -0.455 -1.371; H 3.259 1.144 -0.639; C -1.031 -2.382 -1.987; N -0.977 -1.652 -0.762; C -1.946 -1.621 0.140; C -3.101 -2.570 0.174; N -1.728 -0.611 0.964; C -2.335 -0.389 2.235; H -1.617 -3.303 -1.901; H -1.463 -1.790 -2.806; H -0.020 -2.658 -2.294; H -3.719 -2.420 1.056; H -3.731 -2.433 -0.708; H -2.751 -3.604 0.170; H -2.637 0.657 2.332; H -1.628 -0.593 3.050; H -3.221 -1.008 2.402; C 1.132 -1.931 2.363; N 1.051 -0.705 1.640; C 1.382 0.500 2.068; C 2.227 0.823 3.259; N 0.862 1.401 1.250; C 1.259 2.771 1.184; H 1.728 -1.852 3.278; H 1.581 -2.710 1.740; H 0.134 -2.288 2.647; H 2.438 -0.062 3.854; H 3.181 1.252 2.943; H 1.732 1.557 3.897; H 2.028 2.941 0.417; H 1.655 3.139 2.136; H 0.402 3.392 0.916"}}, {"species": "H2O", "name": "water", "formula": "H2O", "smiles": "O", "spin": "singlet"}, {"species": "Ru(OH)(Me-amd)2", "name": "bis(N,N'-dimethylacetamidinato)(hydroxo)ruthenium", "formula": "C8H19N4ORu", "spin": "doublet", "⟨S²⟩_in_ωB97M-V": 0.754, "spins_tried": ["doublet", "quartet", "sextet"], "starts_relaxed": {"by the learned potential": 46, "by DFT, until clearly higher": 6}, "in_PBE0-D3(BJ)": {"bonds_to_the_centre": [{"ligand": "OH", "count": 1, "distances_Å": {"Ru–O": 1.918}, "bond_order": 0.74, "relaxed_force_constant_N_per_m": 292, "ligand's_intrinsic_charge_e": -0.5}, {"ligand": "Me-amd", "count": 1, "binds": "by 2 of its 2 possible donor atoms", "distances_Å": {"Ru–N": [1.96, 2.11]}, "sum_of_those_bonds'_orders": 1.18, "ligand's_intrinsic_charge_e": -0.2}, {"ligand": "Me-amd", "count": 1, "binds": "by 2 of its 2 possible donor atoms", "distances_Å": {"Ru–N": [2.05, 2.071]}, "sum_of_those_bonds'_orders": 0.98, "ligand's_intrinsic_charge_e": -0.32}], "angles_degrees": {"N–Ru–N": [63, 89, 106, 111, 169], "N–Ru–O": [93, 98, 117, 153]}, "centre's_charge_e": {"intrinsic": 1.02, "Bader": 1.37}, "centre's_intrinsic_spin_population": 0.83, "dipole_moment_D": 4.07, "highest_filled_level_eV": -4.9, "orbital_gap_eV": 3.55, "zero_point_energy_kJ_per_mol": 725.5, "entropy_at_298_K_J_per_mol_K": 614, "strongest_harmonic_infrared_bands_[cm⁻¹,km/mol]": [[1431, 179], [1550, 329], [1631, 191], [1658, 162], [3002, 202]], "atoms_Å": "Ru 0.000 0.000 0.000; O -0.495 -1.842 0.203; H -0.636 -2.304 -0.626; C -2.007 2.375 0.070; N -1.411 1.240 -0.559; C -1.354 0.988 -1.873; C -2.156 1.721 -2.896; N -0.484 0.032 -2.053; C -0.101 -0.559 -3.294; H -2.843 2.764 -0.518; H -2.389 2.095 1.052; H -1.280 3.184 0.214; H -2.098 1.239 -3.869; H -3.204 1.766 -2.596; H -1.797 2.748 -3.000; H -0.200 -1.648 -3.249; H 0.949 -0.344 -3.517; H -0.700 -0.208 -4.139; C 2.035 2.536 -0.412; N 1.236 1.604 0.321; C 1.373 1.354 1.625; C 2.283 2.114 2.532; N 0.587 0.354 1.954; C 0.393 -0.206 3.254; H 2.248 3.444 0.163; H 1.502 2.836 -1.316; H 2.999 2.114 -0.730; H 3.319 2.025 2.196; H 2.028 3.176 2.521; H 2.217 1.756 3.556; H -0.459 0.252 3.771; H 1.274 -0.104 3.897; H 0.176 -1.270 3.150"}}, {"species": "HMe-amd", "name": "N,N'-dimethylacetamidine", "formula": "C4H10N2", "smiles": "CN=C(C)NC", "spin": "singlet"}], "run_times": ["search over shapes, conformers and spins, with the learned potential OrbMol-v2, 4 runs (3 to 46 atoms): 13 to 922 s each on 4 vCPUs (AMD EPYC).", "PBE0-D3(BJ) relaxations and vibrations, in the DFT code (46 atoms): 2,841 s on 32 vCPUs (AMD EPYC).", "single points in four functionals, with PBE0's charges and bond orders, in the DFT code, 2 runs (46 to 49 atoms): 572 to 686 s each on 32 vCPUs (AMD EPYC).", "PBE0-D3(BJ) relaxations and vibrations, in the DFT code, 2 runs (3 to 16 atoms): 7 to 44 s each on 4 vCPUs (AMD EPYC).", "single points in four functionals, with PBE0's charges and bond orders, in the DFT code, 2 runs (3 to 16 atoms): 13 to 51 s each on 4 vCPUs (AMD EPYC).", "PBE0-D3(BJ) relaxations and vibrations, in the DFT code (33 atoms): 4,628 s on 16 vCPUs (AMD EPYC).", "single points in four functionals, with PBE0's charges and bond orders, in the DFT code (33 atoms): 448 s on 16 vCPUs (AMD EPYC).", "PBE0 single points without and with spin–orbit coupling, in the DFT code, 3 runs (33 to 49 atoms): 265 to 622 s each on 16 vCPUs (AMD EPYC).", "PBE0 single points without and with spin–orbit coupling, in the DFT code, 2 runs (3 to 16 atoms): 3 to 6 s each on 4 vCPUs (AMD EPYC).", "search for the saddle point, with the learned potential OrbMol-v2 (49 atoms): 3,245 s on 4 vCPUs (AMD EPYC).", "PBE0-D3(BJ) saddle search and vibrations, in the DFT code (49 atoms): 1,292 s on 32 vCPUs (AMD EPYC)."]}